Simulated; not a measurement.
{"formula": "Ti5CuZn2", "space_group": "I4/mmm", "property": "altermagnetism and spin splitting", "method": {"name": "r²SCAN", "program": "dft", "known_error": "Its classing of a given order agreed with a second analysis for all 137 antiferromagnets in our tests, so it is as sure as the calculated order and structure."}, "notes": ["The remaining notes are on the crystal's structure and ground state.", "r²SCAN can give a metal moments that are too large, or that the real one lacks, and can choose the wrong order."], "structure": {"cell": {"a": 3.928, "c": 16.167}, "sites": [["Ti", "2a", 0, 0, 0], ["Ti", "8g", 0, 0.5, 0.1275], ["Cu", "2b", 0, 0, 0.5], ["Zn", "4e", 0, 0, 0.2512]], "relaxed_in": "r²SCAN", "starting_structure": "a calculated one from the Alexandria database"}, "values": {"is_altermagnet": false, "largest_spin_moment_within_a_sphere_μB": 0.72}, "ground_state": {"method": "r²SCAN", "program": "dft", "energy_above_hull_meV_per_atom": 72, "magnetic_order": "antiferromagnetic"}, "notes_on_the_results": {"notes": ["In the calculated order, spins are parallel out to 3.93 Å, and opposed in all of the Ti2–Ti2 pairs at 3.96 Å and in none at 4.12 Å. An element's sites are numbered as they come in the structure. The real crystal's pattern can be another.", "It isn't an altermagnet, since a translation takes one spin's atoms to the other's, which makes the two spins' bands the same at every k-point. None of the orders that were searched is one."]}}